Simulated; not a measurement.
{"formula": "K3VCl6", "space_group": "P2_1/c", "property": "magnetic ground state among collinear orders", "method": {"name": "r²SCAN+U+rVV10 (U = 1 eV on V)", "program": "dft", "known_error": "On oxides and halides with a U in our tests, it told rightly whether a magnet has a net moment or is an antiferromagnet in 158 of 184, missed measured ordered moments by 0.3 μB on average, and gave an order to 10 of 11 that really have none. Its competing phases and elements may have used any of our builds. Put on one zero, their energies agreed within 0.13 meV per atom in nine of ten, but about one magnetic run in fifty ended in another state."}, "notes": ["The moments are spins alone, and a site's is that within a sphere whose radius is about 0.4 of its atom's shortest bond.", "In our tests on five chlorides and bromides, the gap in r²SCAN with a U was up to 1.5 eV too narrow."], "caution": "Some of these results are doubtful; see the notes after them.", "values": {"magnetic_order": "ferromagnetic", "kind_of_order_is_decided_in_this_method": false, "net_moment_μB_per_formula_unit": 2.0, "magnetisation_T": 0.085, "site_moments_μB": {"V": 1.75}, "list_of_orders": [{"order": "spins opposed in all of the V–V pairs at 7.07 Å and none at 7.25 Å", "energy_meV_per_magnetic_atom": 0.0}, {"order": "parallel spins", "energy_meV_per_magnetic_atom": 0}, {"order": "spins opposed in all of the V–V pairs at 7.07 Å and half at 7.25 Å", "energy_meV_per_magnetic_atom": 0.1}, {"order": "spins opposed in all of the V–V pairs at 7.07 Å and all at 7.25 Å", "energy_meV_per_magnetic_atom": 0.1}]}, "structure": {"cell": {"a": 7.067, "b": 7.579, "c": 12.497, "beta": 125.11}, "sites": [["K", "2a", 0, 0, 0], ["K", "4e", 0.2811, 0.0793, 0.7514], ["V", "2d", 0.5, 0, 0.5], ["Cl", "4e", 0.1691, 0.0361, 0.2799], ["Cl", "4e", 0.2708, 0.6661, 0.0502], ["Cl", "4e", 0.4013, 0.2303, 0.0592]], "relaxed_in": "r²SCAN+U+rVV10 (U = 1 eV on V)", "starting_structure": "a calculated one from the Alexandria database"}, "ground_state": {"method": "r²SCAN+U+rVV10", "program": "dft", "energy_above_hull_meV_per_atom": 23}, "notes_on_the_results": {"notes": ["By their coarse meshes of k-points, the list's energies can be several meV off.", "The crystal lies 23 meV per atom above another structure of this formula, one built by analogy with a form of K₃RhCl₆, in space group P2_1/c too but with its atoms arranged differently.", "The magnetic order is undecided, since the lowest states are too close to rank with confidence. One of them has opposed spins and no net moment, and the values are for another. The spins lie 7.1 Å or more apart and hardly couple, so they would be paramagnetic at all but the lowest temperatures.", "This is the lowest state found from seven collinear starts. The list's distances and energies, per V, are from rougher runs with fewer k-points, on the structure relaxed from parallel spins. The gap depends on the order: in r²SCAN+U+rVV10 and on the same k-points, another state, with opposed spins and no net moment, has a gap that is 0.06 eV wider. The list leaves out further states, from +0.1 up.", "The electrons with a U may settle in several states, and this is the lowest that a search found in this cell."]}}